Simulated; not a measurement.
{"formula": "BaLu2O4", "space_group": "Fd-3m", "property": "surface energy and band edges", "of": {"face": "(3 1 1)", "termination": "half a plane of Lu, with 2 O at 0.55 Å beneath it as cut"}, "method": {"name": "r²SCAN on a slab, with HSE06 for the band edges that are marked so", "program": "dft", "known_error": "In our tests on ten faces, ionisation energies were on average 0.4 eV off in HSE06 and 0.8 in r²SCAN, and up to 1.1 and 1.7 too low (MgO), and seven faces' affinities 0.3 and 0.4 eV off on average, and up to 0.9 and 1.2; the surface energy is untested."}, "notes": ["The band edges are the crystal's own, and leave out the face's states in the gap.", "The cut leaves half of one plane on each side, and a face that ends in a whole plane can have very different values.", "The cut breaks 11.3 Lu–O (2.26 Å) and 2.5 Ba–O (2.48 Å) bonds per nm², for the two new faces together.", "The slab is bare and stoichiometric. A learned potential (PET-OMat) chose its cut and starting positions, from which r²SCAN relaxed it, with its middle held. A reconstruction may have been missed.", "The remaining notes are on the crystal's structure and ground state.", "The gap in r²SCAN is typically 20 to 30% too narrow, by our tests."], "caution": "Some of these results are doubtful; see the notes after them.", "structure": {"origin_choice": 2, "cell": {"a": 9.787}, "sites": [["Ba", "8a", 0.125, 0.125, 0.125], ["Lu", "16d", 0.5, 0.5, 0.5], ["O", "32e", 0.2714, 0.2714, 0.2714]], "relaxed_in": "r²SCAN", "starting_structure": "a calculated one from the Open Quantum Materials Database", "slab": {"atoms": 168, "thickness_A": 17.7, "surface_cell": {"a": 11.99, "b": 13.84, "gamma": 73.2}}}, "values": {"surface_energy_J_per_m2": 1.05, "ionisation_energy_eV": 4.23, "electron_affinity_eV": 0.86, "ionisation_energy_hse06_eV": 4.94, "electron_affinity_hse06_eV": 0.51, "gap_at_face_eV": 1.71, "filled_surface_states_above_valence_top_eV": 0.56, "empty_surface_states_below_conduction_bottom_eV": 1.1, "tensile_surface_stress_averaged_over_directions_N_per_m": 0.6, "outer_atoms_move_out_from_slab_middle_A": {"Lu": -0.07}}, "ground_state": {"method": "r²SCAN", "program": "dft", "energy_above_hull_meV_per_atom": 45, "magnetic_order": "none"}, "notes_on_the_results": {"notes": ["Relaxing moves O atoms by up to 1.3 Å, so the values are of a face that has rearranged, and may no longer end as it was cut.", "The remaining notes are on the crystal's structure and ground state.", "Another structure of this formula, one from the Materials Project in space group Pnma, lies 45 meV per atom below the crystal."]}, "run_times": {"this_property": ["The learned potential PET-OMat, first guess at the structure, which DFT may not use (14 atoms): 9 s on 4 vCPUs (AMD EPYC).", "The learned potential PET-OMat, screening and relaxations of candidate slabs, 3 runs (at most 128 atoms): from 2.9 min (1 face) to 7.9 min (7 faces) on 16 vCPUs (AMD EPYC), summing to 14 min.", "r²SCAN single point, 10 runs: from 14 s (28 atoms, 36 k-points) to 4.2 min (168 atoms, 4 k-points, cell with vacuum) on 16 vCPUs, summing to 16 min.", "r²SCAN single point (28 atoms, 30 k-points): 23 s on 4 vCPUs (Intel Xeon).", "r²SCAN relaxation in a fixed cell, 5 runs (cell with vacuum): from 53 s (56 atoms, 6 k-points, 6 steps) to 5.9 min (84 atoms, 6 k-points, 14 steps) on 16 vCPUs (Intel Xeon), summing to 20 min.", "r²SCAN single point with band energies, 2 runs (cell with vacuum): 9.5 min (168 atoms, 4 k-points, bands at 14 k-points) and 13 min (140 atoms, 6 k-points, bands at 17 k-points) on 16 vCPUs (Intel Xeon).", "r²SCAN single point with band energies (14 atoms, 3×3×3 k-mesh, bands at 1 k-point): 4 s on 4 vCPUs (Intel Xeon).", "HSE06 single point with band energies (14 atoms, 3×3×3 k-mesh, bands at 1 k-point): 15 s on 16 vCPUs (Intel Xeon).", "HSE06 single point, 2 runs (2 k-points, cell with vacuum): 4.4 min (84 atoms) and 7.3 min (112 atoms) on 16 vCPUs (Intel Xeon).", "Together these used 23 vCPU-hours.", "These runs were for 3 cuts of its faces together."]}}